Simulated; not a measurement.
{"property": "capture of carriers at a defect's level", "host": "silicon", "formula": "Si", "space_group": "Fd-3m", "defect": "Pt on a site of Si next to Sn on a site of Si", "symbol": "Pt_Si–Sn_Si", "level": "(+1/0)", "series": ["Capture at the levels of Pt_Si–Sn_Si in silicon", "Capture at the (+1/0) level of Pt_Si in silicon, alone and with a neighbouring defect", "Capture at the (+1/0) level of Sn_Si in silicon, alone and with a neighbouring defect"], "method": "Every value is calculated by DFT, and not measured, in our plane-wave PAW DFT code. Each is under its method's name: the screened hybrid HSE06; DD-r²SCAN, which is r²SCAN with a share of 1/ε∞ = 0.089 of unscreened exact exchange; the middle-range hybrid HISS; or plain r²SCAN, whose gap is too narrow. The cell has 216 sites, on r²SCAN's lattice, with a shifted 2×2×2 k-mesh and smooth cutoffs centred on 330 eV (HSE06 and HISS) and 570 eV (DD-r²SCAN and r²SCAN). Each charge's start came from a search of many sites, shapes and spins in r²SCAN and HSE06, on an earlier build. HSE06 relaxed those starts. To find two states that a downhill path joins, one charge's structure is then given the other charge and relaxed. Each method relaxed both states at those spins, and followed each along the line through the minima, with closed shells kept unpolarised. Lower electronic states were searched for at both minima's structures, and not at the other points. The points take a looser SCF tolerance than the default, which moved a test's energy by under 0.2 meV. Where the carrier leaves its orbital on the defect, the difference of the two curves is extended as a straight line. Levels have Kumagai and Oba's correction (Phys. Rev. B 89, 195205), and count from that method's own band edges. Cross-sections follow Alkauskas, Yan and Van de Walle (Phys. Rev. B 90, 075202), on each method's anharmonic curves. All take HSE06's electron–phonon coupling with the bands within 26 meV of the edge, uncorrected for the cell's charge, and a point charge's Sommerfeld factor at HSE06's harmonic mean mass. That analysis is by our own code. There is no spin–orbit coupling, dispersion term, vibrational entropy or narrowing of the gap by vibrations.", "lab_check": {"result": "This kind missed most of the marks that were set before it was compared with measurements. Only its levels passed. The figures are HSE06's, mostly for Si, Ge and GaN, and no gate oxide or silicon nitride was checked.", "levels": "Passed in HSE06 and DD-r²SCAN, and missed in the other two. 55 of 57 were found, and missed by 0.13 eV on average (10% of the gap), and by up to 0.67. DD-r²SCAN's missed by 0.13, HISS's by 0.18 and r²SCAN's by 0.28. Differences within a host missed by 0.14 eV, which is 90% of their mean size, though those over 0.2 eV had the right sign in 93% of pairs. The only three in oxides (Ga₂O₃ and ZnO) were all about 0.4 eV too shallow (34 to 71% of their depth). HSE06's gaps of GaN and AlN are 8% too narrow, and the other hybrids' 5 to 16% too wide. Oxides' gaps may be further off.", "relaxation_energies": "Missed. 20 were too large by 0.17 eV on average (53% of the measured mean), as an offset and not a factor, and the other hybrids' were larger still. In GaN about 0.07 eV of that comes from how the measured ones are defined. Changes within a host were good to 28%, and those over 0.1 eV had the right sign in 96% of pairs. Ten phonon energies were 37% too low, largely as they leave out the ions beyond the cell.", "light": "Missed. All 16 energies were too low, by 0.45 eV on average (17%; DD-r²SCAN's missed by 12% and HISS's by 11%) and by up to 1.3 in ZnO, though changes over 0.2 eV within a host all had the right sign. Ten widths in GaN were within 11% on average, but their order was unreliable.", "cross_sections": "Missed badly. 30 of 44 got a value. The 16 that release under three times their relaxation energy were off by a median factor of 10, and by up to 10⁵. The other 14 were off by a median factor of about 6,000, and by up to 10¹⁰ or more, nearly all too low, as were all 7 at attractive centres.", "barriers": "Missed. The cross-sections' own had a value for only 11, which missed by 0.02 eV on average, or as much as their size. Of the 16 classical barriers on the curves, 8 were under 0.1 eV, and the rest were 0.12 to 2.3 eV. So a high barrier or a small cross-section here doesn't show that the real capture is slow."}, "known_error": "A random sample, of 69 levels of 25 defects, was repeated in HSE06 in a cell about twice as large, at one k-point. In gaps over 2 eV the levels moved by 0.3% of the gap on average, the relaxation energies by 1.5% of their mean and the barriers by 5% of theirs. In narrower gaps those were 1.3%, 7% and 27%, the last mostly in a few cases. Cross-sections typically moved under twofold, but at worst by over 10⁵ (in Ge). By the later, fuller set of those repeats, about one in nine distances between the minima, and one in seven Huang–Rhys factors, moved by 10% or more. Searching 26 crossings in all coordinates changed their barriers by about 20% of their mean, and lowered 5 by over 0.1 eV. In a small cell, VASP's HSE06 repeated 172 sums of the two relaxation energies to 0.3% of their mean in the wider gaps, and to 0.5% in the narrower. In one more it ended in another electronic state, and was 55% higher. A barrier that rests on an extended curve is rough. Searching 61 defects again, with three times the random moves, found a lower state at 7 of their 183 stable charges (4%).", "definitions": "Q is the mass-weighted distance along the straight line from the higher charge's minimum (x = 0) to the lower's (x = 1). A charge's relaxation energy is its energy at the other's structure above its own minimum. Its phonon energy is from the cell's curvature along Q about that minimum, and its Huang–Rhys factor counts the phonons in its relaxation. A barrier on the curves is the least classical energy at which the two states meet, with the carrier at its band's edge. Tunnelling or a crossing off the line can make a real activation energy far lower, and a repulsive centre's field adds to it. Marcus's is (released − λ)²/4λ, for the mean relaxation energy λ, where the two are within twofold. A capture is inverted if it releases more than the final charge's relaxation energy. Light's energies are vertical ones, between the level and that band's edge. They're given where they lie in the gap and both charges keep the carrier on the defect, and don't show that it glows. A width is at half height, for a Gaussian. It takes one vibration along the line for all those in the cell, and so is narrower than they would give wherever soft and stiff ones both take part. A cross-section is for direct capture by many phonons alone, into one final structure, and is the coefficient over √(3kT/m), with the density-of-states mass. It leaves out capture through excited or hydrogen-like states, other vibrations, Auger capture and light, so a real one can be far larger. The carrier is taken to be in its band, though many oxides trap holes by themselves. A host's atom between the sites, with an empty site beside it, has sometimes just swung aside by about 1 Å, with its bonds whole. A small v is a vacancy.", "notes_with_values_in_HSE06_unless_they_name_another_method": ["Some of these results are doubtful; see the notes after them."], "band_gap_eV": {"HSE06": 1.14, "DD-r²SCAN": 1.15, "HISS": 1.42, "r²SCAN": 0.77}, "level_above_valence_band_eV": {"HSE06": 0.34, "DD-r²SCAN": 0.37, "HISS": 0.46, "r²SCAN": 0.23}, "distance_between_the_minima_u½Å": {"HSE06": 2.39, "DD-r²SCAN": 2.33, "HISS": 2.35, "r²SCAN": 2.28}, "longest_move_of_an_atom_Å": {"HSE06": 0.11, "DD-r²SCAN": 0.11, "HISS": 0.11, "r²SCAN": 0.11}, "states": [{"charge": 1, "net_spin_μB": 1, "structure_in_HSE06": "One Pt lies 0.31 Å from a 4-fold site of Si, with 3 Si at 2.34 Å and 1 Sn at 2.60 Å. One Sn lies on a 4-fold site of Si, with 3 Si at 2.55 to 2.56 Å and 1 Pt at 2.60 Å. Those two atoms are 2.60 Å apart.", "relaxation_energy_eV": {"HSE06": 0.14, "DD-r²SCAN": 0.14, "HISS": 0.17, "r²SCAN": 0.12}, "phonon_energy_meV": {"HSE06": 15, "DD-r²SCAN": 15, "HISS": 16, "r²SCAN": 14}, "Huang_Rhys_factor": {"HSE06": 9.6, "DD-r²SCAN": 9.4, "HISS": 10.0, "r²SCAN": 8.6}}, {"charge": 0, "net_spin_μB": 0, "structure_in_HSE06": "One Pt lies 0.41 Å from a 4-fold site of Si, with 3 Si at 2.31 to 2.33 Å and 1 Sn at 2.59 Å. One Sn lies on a 4-fold site of Si, with 3 Si at 2.55 to 2.56 Å and 1 Pt at 2.59 Å. Those two atoms are 2.59 Å apart.", "relaxation_energy_eV": {"HSE06": 0.16, "DD-r²SCAN": 0.16, "HISS": 0.18, "r²SCAN": 0.14}, "phonon_energy_meV": {"HSE06": 16, "DD-r²SCAN": 16, "HISS": 17, "r²SCAN": 15}, "Huang_Rhys_factor": {"HSE06": 10.0, "DD-r²SCAN": 9.9, "HISS": 11.0, "r²SCAN": 9.0}}], "electron_capture": {"reaction": "Pt_Si–Sn_Si(+1) + e⁻ → Pt_Si–Sn_Si(0)", "centre": "attractive", "energy_released_eV": {"HSE06": 0.8, "DD-r²SCAN": 0.78, "HISS": 0.96, "r²SCAN": 0.54}, "barrier_on_the_curves_eV": {"HSE06": "not found, as too few points count", "DD-r²SCAN": "not found, as the level stops moving", "HISS": "not found, as too few points count", "r²SCAN": "not found, as too few points count"}, "Marcus's_barrier_eV": {"HSE06": 0.68, "DD-r²SCAN": 0.67, "HISS": 0.9, "r²SCAN": 0.33}, "emitted_light_eV": {"HSE06": 0.64, "DD-r²SCAN": 0.62, "HISS": 0.78, "r²SCAN": 0.41}, "its_width_at_0_K_eV": {"HSE06": 0.12, "DD-r²SCAN": 0.11, "HISS": 0.13, "r²SCAN": 0.1}, "absorbed_light_that_frees_the_carrier_eV": {"HSE06": 0.94, "DD-r²SCAN": 0.92, "HISS": 1.12, "r²SCAN": 0.67}, "no_cross_section": "The curves give none."}, "hole_capture": {"reaction": "Pt_Si–Sn_Si(0) + h⁺ → Pt_Si–Sn_Si(+1)", "centre": "neutral", "energy_released_eV": {"HSE06": 0.34, "DD-r²SCAN": 0.37, "HISS": 0.46, "r²SCAN": 0.23}, "barrier_rests_on_an_extended_curve_in": "HSE06, DD-r²SCAN, HISS and r²SCAN", "barrier_on_the_curves_eV": {"HSE06": 0.08, "DD-r²SCAN": 0.11, "HISS": 0.23, "r²SCAN": 0.03}, "Marcus's_barrier_eV": {"HSE06": 0.06, "DD-r²SCAN": 0.08, "HISS": 0.12, "r²SCAN": 0.02}, "emitted_light_eV": {"HSE06": 0.19, "DD-r²SCAN": 0.23, "HISS": 0.3, "r²SCAN": 0.11}, "its_width_at_0_K_eV": {"HSE06": 0.1, "DD-r²SCAN": 0.1, "HISS": 0.11}, "absorbed_light_that_frees_the_carrier_eV": {"HSE06": 0.5, "DD-r²SCAN": 0.53, "HISS": 0.64, "r²SCAN": 0.37}, "direct_multiphonon_cross_section_at_300_K_cm²": {"HSE06": 6.1e-15, "DD-r²SCAN": 2.2e-15, "HISS": 1.4e-16, "r²SCAN": 2.7e-14}, "its_range_among_the_hybrids_in_decades": 1.6, "in_HSE06": {"coupling_eV_per_u½Å": 0.023, "coupling_taken_at": "Pt_Si–Sn_Si(+1)", "Sommerfeld_factor_at_300_K": 1.0, "coefficient_at_300_K_cm³_per_s": 9.4e-08, "cross_section_cm²": {"150 K": 1.6e-15, "450 K": 1e-14}, "its_activation_energy_near_300_K_eV": 0.04}}, "agreement_between_methods": {"the_level_lies": {"in the gap's lower half": "HSE06, DD-r²SCAN, HISS and r²SCAN"}, "the_electron's_capture_is": {"inverted": "HSE06, DD-r²SCAN, HISS and r²SCAN"}, "the_hole's_capture_is": {"inverted": "HSE06, DD-r²SCAN, HISS and r²SCAN"}, "range_of_λ_among_the_hybrids_as_percent_of_its_mean": 15}, "atoms_in_HSE06": {"orbital_that_takes_the_carrier": "By Löwdin's projections at x = 0.5 and one k-point, which can make like atoms differ, it has 21% on Si2 (mostly p), 21% on Si1 (mostly p) and 9% on Pt1 (mostly d), and 14% on the half of the atoms that is furthest from the defect.", "bonds_and_near_distances_that_change_most_Å_from_+1_to_0": ["Si7–Si2 2.328 → 2.294", "Si1–Si8 2.328 → 2.294", "Si1–Pt1 2.343 → 2.314", "Si2–Pt1 2.343 → 2.314", "Si7–Si9 2.346 → 2.320", "Si8–Si10 2.346 → 2.320"], "columns": "atom | place at x = 0, in Å from the defect's middle | move to x = 1, in Å | moments at x = 0 and 1, in μB", "nearest_atoms": ["Pt1 | -0.72 0.80 -0.72 | 0.01 0.11 0.00 | 0.20 0.00", "Sn1 | 0.72 -0.80 0.72 | -0.04 0.04 -0.04 | 0.02 0.00", "Si1 | -2.08 1.88 0.85 | -0.05 -0.09 0.04 | 0.13 0.00", "Si2 | 0.85 1.88 -2.08 | 0.04 -0.09 -0.05 | 0.14 0.00", "Si3 | -1.95 -0.79 -1.94 | 0.06 0.06 0.06 | 0.03 0.00", "Si4 | -0.74 -2.27 2.21 | 0.01 0.02 -0.02 | 0.02 0.00", "Si5 | 2.21 -2.27 -0.74 | -0.01 0.02 0.00 | 0.02 0.00", "Si6 | 2.21 0.68 2.21 | -0.02 -0.01 -0.02 | 0.00 0.00", "Si7 | 2.19 0.51 -3.40 | 0.06 0.00 -0.06 | 0.04 0.00", "Si8 | -3.40 0.51 2.19 | -0.06 0.00 0.06 | 0.04 0.00", "Si9 | 3.52 1.91 -4.73 | 0.04 0.00 -0.04 | 0.03 0.00", "Si10 | -4.73 1.91 3.52 | -0.04 0.00 0.04 | 0.03 0.00"]}, "curves_in_HSE06": {"columns": "x | Q in u½Å | the cell's energy in eV above its own minimum, of Pt_Si–Sn_Si(+1) | of Pt_Si–Sn_Si(0). Brackets mark a point that the curve leaves out, as one charge's electrons are changing their state there or before it, and a dash one that wasn't obtained.", "points": ["-4.61 | -11.01 | (2.450) | –", "-1.98 | -4.74 | (0.327) | (0.753)", "-0.97 | -2.31 | 0.145 | (0.589)", "0.00 | 0.00 | 0.000 | 0.162", "0.25 | 0.60 | 0.009 | 0.092", "0.50 | 1.19 | 0.037 | 0.041", "0.75 | 1.79 | 0.082 | 0.010", "1.00 | 2.39 | 0.144 | 0.000", "1.92 | 4.59 | (0.509) | 0.146", "2.86 | 6.82 | (1.082) | 0.610", "3.79 | 9.05 | (1.903) | 1.404", "4.77 | 11.39 | – | 2.594"]}, "host_crystal": {"primitive_cell_Å": ["0.0000 2.7221 -2.7221", "-2.7221 -2.7221 0.0000", "0.0000 2.7221 2.7221"], "supercell_matrix": [[-3, -6, -3], [-3, 0, 3], [-3, 0, -3]], "nearest_image_Å": 16.3, "means_over_directions_in_HSE06": {"optical_permittivity": 11.22, "static_permittivity": 11.2}, "masses_of_one_band_and_valley_in_HSE06": {"electron": {"density_of_states": 0.32, "harmonic_mean": 0.26}, "hole": {"density_of_states": 0.57, "harmonic_mean": 0.22}}}, "notes_on_the_results": {"notes_with_values_in_HSE06_unless_they_name_another_method": ["In the search for starts Pt_Si–Sn_Si(0) had another spin within 0.1 eV, so its spin is undecided.", "In DD-r²SCAN the level stops moving along the line before it reaches the conduction band. An excited state, which an extended curve may follow, or other motions could still take it there, so this doesn't show that electrons are captured slowly."]}, "run_times": ["HSE06 relaxation and search for lower electronic states in our DFT code, 3 runs (216 atoms): 43 to 64 s each on one H100.", "HSE06 in our DFT code: both charges' relaxations, the points of both curves, and the searches for lower electronic states (216 atoms): 458 s on one H100.", "HSE06 relaxation of the perfect supercell, and band edges in the primitive cell, in our DFT code (216 atoms): 14 s on one H100.", "HSE06 electron–phonon couplings with the band edges in our DFT code (216 atoms): 249 s on one H100.", "DD-r²SCAN in our DFT code: both charges' relaxations, the points of both curves, and the searches for lower electronic states (216 atoms): 1,389 s on one H100.", "DD-r²SCAN relaxation of the perfect supercell, and band edges in the primitive cell, in our DFT code (216 atoms): 26 s on one H200.", "HISS in our DFT code: both charges' relaxations, the points of both curves, and the searches for lower electronic states (216 atoms): 487 s on one H100.", "HISS relaxation of the perfect supercell, and band edges in the primitive cell, in our DFT code (216 atoms): 37 s on one H200.", "r²SCAN in our DFT code: both charges' relaxations, the points of both curves, and the searches for lower electronic states (216 atoms): 10,181 s on 32 vCPUs (Intel Xeon).", "r²SCAN relaxation of the perfect supercell, and band edges in the primitive cell, in our DFT code (216 atoms): 57 s on 32 vCPUs (AMD EPYC)."]}